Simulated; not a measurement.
{"formula": "WSe2", "space_group": "P6_3/mmc", "property": "a dopant's or impurity's charge states, levels and formation energy", "of": {"defect": "Ti on W's site"}, "series": ["Guests on W's site in WSe2 (P6_3/mmc)", "Ti on W's site in different crystals"], "results": {"r²SCAN+rVV10": {"method": {"name": "r²SCAN+rVV10 supercell at one k-point, searched from several starting structures in PBEsol, corrected for its size, and set against HSE06's band edges, with the energies of the states that are stable or nearly so from a larger supercell of 114 atoms at four k-points", "program": "VASP 6.6.1 for the supercells and the alignment of the band edges, and our DFT code for the host's permittivities, gap in HSE06 and competing phases, with our own scripts for the search, the relaxations and the size correction", "known_error": "As it's run here, against 45 measured levels of 3d metals on a site (19 in Si or Ge), this method was 0.21 eV off on average, or 17% of the gap (101% at worst), and mostly too high, where guessing mid-gap is 24% off. Any that it didn't find in the gap (8) count as at its edge. That missed our pass mark, since it often mistook the change from one guest to another. As it's run here, 30 levels of 3d metals were 0.19 eV from measured ones on average, or 22% of their mean depth, and mostly too high. Any that it didn't find in the gap (1) count as at its edge. The tests of the method as it's run here weren't blind: the calculation, and our rules for which values count, were refined after results on those cases had been seen, though nothing was fitted to them. With earlier builds and no larger supercell, a blind test passed our mark on 28 levels of Ti to Cu, nearly all in tetrahedral semiconductors, whose depths were 0.18 eV from measured ones on average (21% of the mean depth), though both in gaps of over 3.5 eV were 0.8 eV too high. Formation energies were checked only for 8 interstitial 3d metals in Si, and were 0.43 eV (16%) from measured ones on average, and mostly too low.", "formation_energies": "They are VASP's, all lowered by 0.01 eV, which is our DFT code's difference from it on single points at a charge of −2, each with its own elements. That is because VASP's PAW files here are lighter."}, "values": {"host_band_gap_in_HSE06_eV": 1.5, "stable_charges": [0, -1, -2], "transition_levels": [{"charges": "0/-1", "above_valence_band_eV": 0.31, "below_conduction_band_eV": 1.19}, {"charges": "-1/-2", "above_valence_band_eV": 0.7, "below_conduction_band_eV": 0.81}], "formation_energy_with_fermi_level_at_valence_band_top_eV": {"0": 1.1, "-1": 1.41, "-2": 2.11}, "formation_energy_with_fermi_level_in_mid_gap_eV": 0.61, "growth_for_these_energies": {"favours_the_defect": "most", "chemical_potentials_from_elements_at_0_K_eV": {"Ti": -3.93, "W": -1.83}, "in_equilibrium_with": ["solid TiSe₂ from the Materials Project"]}, "unpaired_electrons": {"0": null, "-1": 1, "-2": 0}, "capture_of_a_carrier": {"check_of_the_relaxation_energy": {"method": "r²SCAN+rVV10 in VASP, on its own structures, corrected for each cell's size", "in_the_first_supercell_at_one_k_point_eV": 0.02, "in_114_atoms_with_four_k_points_eV": 0.01}, "charge_before": -1, "captures": "electron", "zero_phonon_line_eV": 0.81, "relaxation_energy_eV": 0.02, "mean_phonon_energy_meV": null, "huang_rhys_factor": null, "classical_barrier_to_nonradiative_capture_eV": null, "emission_peak_if_radiative_eV": 0.79, "emission_width_at_300_K_eV": 0.07}}, "bader_charges": {"method": "Bader's partition of r²SCAN+rVV10's density in our DFT code, on VASP's structures and spins, in units of e. They are usually much smaller than formal charges.", "by_the_cell's_charge": {"0": {"guest": 1.56, "atom_that_it_replaces": 1.18, "nearest_neighbours": [{"element": "Se", "count": 6, "mean_charge": -0.68, "in_the_perfect_crystal": -0.59}]}, "−1": {"guest": 1.54, "atom_that_it_replaces": 1.18, "nearest_neighbours": [{"element": "Se", "count": 6, "mean_charge": -0.7, "in_the_perfect_crystal": -0.59}]}, "−2": {"guest": 1.53, "atom_that_it_replaces": 1.18, "nearest_neighbours": [{"element": "Se", "count": 6, "mean_charge": -0.73, "in_the_perfect_crystal": -0.59}]}}}, "second_code": {"method": "Our DFT code repeated the stable states in r²SCAN+rVV10 as single points on VASP's structures and spins, with its own PAW files and its own energies of the elements. It then searched each for a lower electronic state, with the spin free and the atoms held. The structures, the band edges, any change in a larger supercell and any hydrogen-like estimate are taken from the first calculation, so those aren't checked.", "levels_above_valence_band": {"(0/−1)": {"VASP_eV": 0.31, "dft_eV": 0.31, "difference_as_percent_of_the_gap": -0.1}, "(−1/−2)": {"VASP_eV": 0.7, "dft_eV": 0.7, "difference_as_percent_of_the_gap": 0.1}}, "formation_energy_from_the_elements_in_mid_gap": {"VASP_eV": -1.48, "dft_eV": -1.49, "difference_as_percent": -0.5}, "search_by_charge": {"0": "It found no state more than 0.05 eV lower.", "−1": "It found no state more than 0.05 eV lower.", "−2": "It found no state more than 0.05 eV lower."}}, "g0w0": {"method": "Our DFT code ran G₀W₀ from r²SCAN, without spin–orbit coupling, on the host's own cell, with a k-mesh of 5×5×2, and on the defect's closed shells, with the supercell's 54 sites and one k-point. A closed shell's quasiparticle gives the level with the atoms held, and our own code corrects that for the cell's size, taking its charge as a point. It also adds the change that treating the layers as dielectric slabs makes to r²SCAN+rVV10's level in that cell. VASP's energy of the relaxation that follows is added where an electron leaves, and subtracted where one arrives. A level that takes several electrons at once is the mean of its steps. These levels weren't converged in the cell's size or checked against measurements, and a d or f level can depend strongly on the functional from which G₀W₀ starts.", "host's_gap_eV": 1.48, "levels": {"(0/−1)": {"r²SCAN+rVV10's_level_as_percent_of_HSE06's_gap": 21, "G₀W₀'s_level_above_its_valence_band_eV": 0.3, "as_percent_of_its_gap": 20, "steps": [{"from_charge": 0, "to_charge": -1, "G₀W₀'s_level_with_the_atoms_held_eV": 0.29, "r²SCAN+rVV10's_relaxation_energy_eV": 0.01, "change_in_a_larger_supercell_eV": 0.02}]}, "(−1/−2)": {"r²SCAN+rVV10's_level_as_percent_of_HSE06's_gap": 46, "G₀W₀'s_level_above_its_valence_band_eV": 0.71, "as_percent_of_its_gap": 48, "steps": [{"from_charge": -2, "to_charge": -1, "G₀W₀'s_level_with_the_atoms_held_eV": 0.7, "r²SCAN+rVV10's_relaxation_energy_eV": 0.01}]}}}}, "HSE06": {"method": {"name": "HSE06 supercell at one k-point, with the atoms relaxed from where r²SCAN+rVV10 left them after a search in PBEsol, and corrected for its size, with r²SCAN+rVV10's changes of energy in a larger supercell of 114 atoms at four k-points", "program": "Our DFT code, after the semilocal runs in VASP 6.6.1, with our own scripts for the search, the relaxations and the size correction", "known_error": "As it's run here, against 45 measured levels of 3d metals on a site (19 in Si or Ge), this method was 0.18 eV off on average, or 16% of the gap (101% at worst), where guessing mid-gap is 24% off. Any that it didn't find in the gap (7) count as at its edge. That missed our pass mark, since it often mistook the change from one guest to another. As it's run here, 30 levels of 3d metals were 0.18 eV from measured ones on average, or 21% of their mean depth. Any that it didn't find in the gap (5) count as at its edge. The tests of the method as it's run here weren't blind: the calculation, and our rules for which values count, were refined after results on those cases had been seen, though nothing was fitted to them."}, "values": {"host_band_gap_eV": 1.51, "stable_charges": [0, -1, -2], "transition_levels": [{"charges": "0/-1", "above_valence_band_eV": 0.21, "below_conduction_band_eV": 1.31}, {"charges": "-1/-2", "above_valence_band_eV": 0.62, "below_conduction_band_eV": 0.89}], "capture_of_a_carrier": {"check_of_the_relaxation_energy": {"method": "r²SCAN+rVV10 in VASP, on its own structures, corrected for each cell's size", "in_the_first_supercell_at_one_k_point_eV": 0.02, "in_114_atoms_with_four_k_points_eV": 0.01}, "charge_before": -1, "captures": "electron", "zero_phonon_line_eV": 0.89, "relaxation_energy_eV": 0.02, "mean_phonon_energy_meV": null, "huang_rhys_factor": null, "classical_barrier_to_nonradiative_capture_eV": null, "emission_peak_if_radiative_eV": 0.88, "emission_width_at_300_K_eV": 0.07}}}, "DD-RSH-CAM": {"method": {"name": "DD-RSH-CAM supercell at one k-point, with the atoms relaxed from where r²SCAN+rVV10 left them after a search in PBEsol, and corrected for its size, with r²SCAN+rVV10's changes of energy in a larger supercell of 114 atoms at four k-points", "program": "Our DFT code, after the semilocal runs in VASP 6.6.1, with our own scripts for the search, the relaxations and the size correction", "known_error": "As it's run here, against 42 measured levels of 3d metals on a site (19 in Si or Ge), this method was 0.23 eV off on average, or 19% of the gap (89% at worst), where guessing mid-gap is 24% off. Any that it didn't find in the gap (7) count as at its edge. That missed our pass mark, since it often mistook the change from one guest to another. It gave no value for 3 more. As it's run here, 27 levels of 3d metals were 0.44 eV from measured ones on average, or 51% of their mean depth. We count that as a miss. Any that it didn't find in the gap (7) count as at its edge. It gave no value for 3 more, which may be the harder ones. The tests of the method as it's run here weren't blind: the calculation, and our rules for which values count, were refined after results on those cases had been seen, though nothing was fitted to them."}, "values": {"host_band_gap_eV": 1.51, "stable_charges": [0, -1, -2], "transition_levels": [{"charges": "0/-1", "above_valence_band_eV": 0.26, "below_conduction_band_eV": 1.25}, {"charges": "-1/-2", "above_valence_band_eV": 0.65, "below_conduction_band_eV": 0.86}], "capture_of_a_carrier": {"check_of_the_relaxation_energy": {"method": "r²SCAN+rVV10 in VASP, on its own structures, corrected for each cell's size", "in_the_first_supercell_at_one_k_point_eV": 0.02, "in_114_atoms_with_four_k_points_eV": 0.01}, "charge_before": -1, "captures": "electron", "zero_phonon_line_eV": 0.86, "relaxation_energy_eV": 0.02, "mean_phonon_energy_meV": null, "huang_rhys_factor": null, "classical_barrier_to_nonradiative_capture_eV": null, "emission_peak_if_radiative_eV": 0.84, "emission_width_at_300_K_eV": 0.07}}}}, "formation_energy_from_the_elements_in_mid_gap": {"about": "The guest comes from its element at 0 K, and any atom that it replaces returns to its own, so no compound limits their chemical potentials. The Fermi level is in the middle of HSE06's gap, and each method has its own lowest charge there. The elements have r²SCAN's structures and magnetic orders in each method, but for weak moments and moves worth under 0.05 eV, and any change that r²SCAN found in a larger supercell is added in each. Unless it's noted otherwise, the r²SCAN and rev-vdW-DF2 values are VASP's, shifted by our DFT code's difference from it on single points in r²SCAN. The HSE06 value comes from the same code and supercells as its levels, with no dispersion forces. The rev-vdW-DF2 value comes from single points in VASP on r²SCAN's structures and spins, at each charge within 0.5 eV of the lowest in r²SCAN. HSE06's and rev-vdW-DF2's formation energies haven't been checked against measurements. HSE06's value rests on elemental Ti and W, and a hybrid is poorly suited to a metal with partly filled d bands.", "r²SCAN+rVV10": {"program": "VASP, shifted towards our DFT code", "charge": -2, "energy_eV": -1.49}, "HSE06": {"program": "our DFT code", "charge": -2, "energy_eV": -1.5, "by_charge_with_fermi_level_at_valence_band_top_eV": {"0": -0.81, "−1": -0.61, "−2": 0.01}}, "rev-vdW-DF2": {"program": "VASP, shifted towards our DFT code", "charge": -2, "energy_eV": -1.27}, "agreement": {"on_the_sign": "they agree", "spread_eV": 0.23, "spread_as_percent_of_the_mean_size": 16}}, "explaining_quantities": {"about": "These are for the first supercell, and the charges that came out stable, except those whose energy is only an estimate. Each functional relaxes from the last one's structure, and stops once it's predicted to gain under 8 meV more (16 in r²SCAN, after its first step), so distances may be a few hundredths of an Å off its own minimum, or still the last one's. One k-point can split bonds that should be equal, by as much as 6% for a soft centre in a narrow gap, and so a splitting of that size doesn't show a real distortion. A guest's move off its site may be false too. Orbitals are Kohn–Sham ones at the supercell's one k-point, which misses the band edges, and count from that functional's own valence-band top with no correction for the cell's charge, so they aren't transition levels. The nearest atoms needn't all be bonded.", "host_band_edges_on_r²SCAN+rVV10's_structure_with_the_mean_potentials_aligned": {"r²SCAN+rVV10": {"valence_band_top_eV": 0.0, "conduction_band_bottom_eV": 1.12}, "HSE06": {"valence_band_top_eV": -0.2, "conduction_band_bottom_eV": 1.3}}, "host_static_permittivity_in_r²SCAN_principal_values": [6.3, 14.6, 14.6], "r²SCAN+rVV10": {"moments_and_shares": "within VASP's atomic spheres", "nearest_atoms_of_the_replaced_atom_Å": {"Se": [2.52, 2.52, 2.53, 2.53, 2.53, 2.53]}, "by_charge": {"0": {"is_settled": false, "no_atom_moved_in_this_functional": true, "nearest_atoms_Å": {"Se": [2.51, 2.51, 2.53, 2.53, 2.53, 2.53]}, "guest_off_its_site_Å": 0.01, "largest_move_of_a_host_atom_Å": 0.04, "the_cell's_moment_μB": 0, "highest_filled_orbital": {"eV": -0.16, "percent_on_the_guest": 11}, "lowest_empty_orbital": {"eV": 0.06, "percent_on_the_guest": 13}}, "-1": {"no_atom_moved_in_this_functional": true, "nearest_atoms_Å": {"Se": [2.51, 2.51, 2.53, 2.53, 2.54, 2.54]}, "guest_off_its_site_Å": 0.01, "largest_move_of_a_host_atom_Å": 0.03, "the_cell's_moment_μB": 1, "moment_on_the_guest_μB": 0.16, "highest_filled_orbital": {"eV": 0.14, "percent_on_the_guest": 14}, "lowest_empty_orbital": {"eV": 0.36, "percent_on_the_guest": 14}}, "-2": {"no_atom_moved_in_this_functional": true, "nearest_atoms_Å": {"Se": [2.52, 2.52, 2.53, 2.53, 2.53, 2.54]}, "guest_off_its_site_Å": 0.01, "largest_move_of_a_host_atom_Å": 0.03, "the_cell's_moment_μB": 0, "highest_filled_orbital": {"eV": 0.52, "percent_on_the_guest": 15}, "lowest_empty_orbital": {"eV": 1.5, "percent_on_the_guest": 1}}}}, "HSE06": {"moments_and_shares": "Hirshfeld's and Voronoi's, in our DFT code", "nearest_atoms_of_the_replaced_atom_Å": {"Se": [2.52, 2.52, 2.52, 2.52, 2.52, 2.52]}, "by_charge": {"0": {"no_atom_moved_in_this_functional": true, "nearest_atoms_Å": {"Se": [2.51, 2.51, 2.53, 2.53, 2.53, 2.53]}, "guest_off_its_site_Å": 0.01, "largest_move_of_a_host_atom_Å": 0.04, "the_cell's_moment_μB": 0, "highest_filled_orbital": {"eV": -0.26, "percent_on_the_guest": 10}, "lowest_empty_orbital": {"eV": 0.29, "percent_on_the_guest": 12}}, "-1": {"no_atom_moved_in_this_functional": true, "nearest_atoms_Å": {"Se": [2.51, 2.51, 2.53, 2.52, 2.53, 2.53]}, "guest_off_its_site_Å": 0.01, "largest_move_of_a_host_atom_Å": 0.03, "the_cell's_moment_μB": 1, "moment_on_the_guest_μB": 0.16, "highest_filled_orbital": {"eV": 0.1, "percent_on_the_guest": 12}, "lowest_empty_orbital": {"eV": 0.69, "percent_on_the_guest": 12}}, "-2": {"no_atom_moved_in_this_functional": true, "nearest_atoms_Å": {"Se": [2.51, 2.51, 2.52, 2.52, 2.52, 2.53]}, "guest_off_its_site_Å": 0.01, "largest_move_of_a_host_atom_Å": 0.03, "the_cell's_moment_μB": 0, "highest_filled_orbital": {"eV": 0.52, "percent_on_the_guest": 13}, "lowest_empty_orbital": {"eV": 1.91, "percent_on_the_guest": 0}}}}, "DD-RSH-CAM": {"moments_and_shares": "Hirshfeld's and Voronoi's, in our DFT code", "nearest_atoms_of_the_replaced_atom_Å": {"Se": [2.52, 2.52, 2.52, 2.52, 2.52, 2.52]}, "by_charge": {"0": {"nearest_atoms_Å": {"Se": [2.51, 2.51, 2.53, 2.53, 2.53, 2.53]}, "guest_off_its_site_Å": 0.01, "largest_move_of_a_host_atom_Å": 0.04, "the_cell's_moment_μB": 0, "highest_filled_orbital": {"eV": -0.21, "percent_on_the_guest": 9}, "lowest_empty_orbital": {"eV": 0.37, "percent_on_the_guest": 12}}, "-1": {"nearest_atoms_Å": {"Se": [2.51, 2.51, 2.52, 2.52, 2.53, 2.53]}, "guest_off_its_site_Å": 0.01, "largest_move_of_a_host_atom_Å": 0.03, "the_cell's_moment_μB": 1, "moment_on_the_guest_μB": 0.15, "highest_filled_orbital": {"eV": 0.12, "percent_on_the_guest": 12}, "lowest_empty_orbital": {"eV": 0.72, "percent_on_the_guest": 12}}, "-2": {"no_atom_moved_in_this_functional": true, "nearest_atoms_Å": {"Se": [2.51, 2.51, 2.52, 2.52, 2.53, 2.53]}, "guest_off_its_site_Å": 0.01, "largest_move_of_a_host_atom_Å": 0.03, "the_cell's_moment_μB": 0, "highest_filled_orbital": {"eV": 0.52, "percent_on_the_guest": 13}, "lowest_empty_orbital": {"eV": 1.92, "percent_on_the_guest": 0}}}}}, "structure": {"host": {"relaxed_in": "r²SCAN+rVV10", "relaxed_by": "our DFT code", "cell": {"a": 3.3, "c": 13.151}, "sites": [["W", "2c", "1/3", "2/3", 0.25], ["Se", "4f", "1/3", "2/3", 0.6234]], "starting_structure": "a measured one from the Crystallography Open Database"}, "defect_in_r²SCAN+rVV10": {"supercell_vectors_Å": [[9.9, 0.0, 0.0], [4.95, 8.574, 0.0], [0.0, 0.0, 13.151]], "the_16_nearest_atoms_from_the_guest_by_charge_Å": {"0, not settled": [["Se", -1.64, -0.95, 1.64], ["Se", -1.65, -0.95, -1.64], ["Se", 1.68, -0.96, 1.63], ["Se", 0.02, 1.93, 1.63], ["Se", 0.02, 1.93, -1.63], ["Se", 1.68, -0.96, -1.63], ["W", -3.31, 0.0, 0.0], ["W", -1.66, -2.87, 0.0], ["W", 3.33, 0.0, 0.0], ["W", 1.67, 2.88, 0.0], ["W", -1.64, 2.9, 0.0], ["W", 1.7, -2.87, 0.0], ["Se", 0.02, -3.79, 1.65], ["Se", 0.02, -3.79, -1.65], ["Se", -3.27, 1.92, 1.65], ["Se", -3.27, 1.92, -1.65]], "-1": [["Se", -1.65, -0.95, 1.65], ["Se", -1.65, -0.95, -1.65], ["Se", 1.68, -0.95, -1.64], ["Se", 1.68, -0.95, 1.64], ["Se", 0.01, 1.93, 1.64], ["Se", 0.01, 1.93, -1.64], ["W", -3.32, 0.0, 0.0], ["W", -1.66, -2.87, 0.0], ["W", 1.69, -2.87, 0.0], ["W", 3.33, 0.0, 0.0], ["W", -1.64, 2.9, 0.0], ["W", 1.66, 2.89, 0.0], ["Se", 0.02, -3.79, 1.65], ["Se", 0.02, -3.79, -1.65], ["Se", -3.28, 1.92, 1.65], ["Se", -3.28, 1.92, -1.65]], "-2": [["Se", -1.65, -0.95, 1.65], ["Se", -1.65, -0.94, -1.65], ["Se", 1.66, -0.95, 1.65], ["Se", 1.66, -0.94, -1.66], ["Se", 0.01, 1.92, 1.65], ["Se", 0.01, 1.92, -1.66], ["W", 1.67, -2.86, 0.0], ["W", -1.64, 2.88, 0.0], ["W", -1.66, -2.87, 0.0], ["W", -3.32, 0.0, 0.0], ["W", 3.33, -0.01, 0.0], ["W", 1.65, 2.89, 0.0], ["Se", 0.01, -3.8, 1.65], ["Se", 0.01, -3.8, -1.65], ["Se", -3.29, 1.92, 1.65], ["Se", -3.29, 1.92, -1.65]]}}}, "notes": {"on all the methods": ["Charges from +2 to −2 were calculated, in a supercell of 54 atoms whose images lie 9.9 Å apart. There, at one mean-value k-point, away from Γ, VASP relaxed 37 defect structures with PBEsol, and then, with r²SCAN+rVV10, the best at each charge that the defect held. A relaxation stops, often at its first step in the second functional, once it is predicted to gain under 4 meV more in the first or 8 meV in the second (16 after its first step), and that gain is counted. One that runs out of steps may have up to 50 meV left. The size correction (after Kumagai and Oba) uses a static permittivity of 6.4 to 14.6 by axis. That correction takes the crystal as uniform, and served for the search's comparisons of sites, structures and spins in PBEsol and r²SCAN+rVV10, and for relaxation energies. For the formation energies and levels it was then replaced, in each functional and supercell, by a like correction for a Gaussian charge in a stack of dielectric slabs, one for each layer, with 0.7 Å of vacuum between them and the same overall permittivities. That includes a dipole across the nearest gap between layers, whose size was matched to the far atoms' potentials. None of the tests against measurements used the slabs. Of the structures in PBEsol, 16 began from random distortions, at charges of +1, 0, −1 and −2. Where PBEsol left other forms near the best there, the lowest few were relaxed in r²SCAN+rVV10 too. That stage found no clearly lower state that is counted.", "An electron that might trap itself beside it wasn't sought.", "Only the nearest neighbours are listed, so longer bonds may be left out.", "Every value leaves out spin–orbit coupling, which in r²SCAN+rVV10 narrows the host's gap by 0.08 eV (7%).", "The host was relaxed with its symmetry kept. On a coarser k-mesh that both codes took, VASP's gap with the supercell's PAW files differs from our DFT code's in HSE06 by +0.019 eV (+1.3%), and in DD-RSH-CAM by +0.040 eV (+2.7%).", "DD-RSH-CAM's share of exact exchange comes from the electronic permittivity in r²SCAN, and wasn't made self-consistent. Fitted to the screening in the random-phase approximation on r²SCAN's bands, its inverse range is 1.36 Å⁻¹.", "The search can still miss a lower structure. In 91 settled defects of a random sample, twelve further random starting structures at each charge that they held lowered the least energy at some Fermi level by over 0.1 eV in 11, in r²SCAN's first supercell. The median of those falls was 0.4 eV (17% of the gap), and the largest 1.9 eV. Counting unstable charges too, 27 of 424 states fell by over 0.1 eV. This record's values include no such further random structures.", "To scale any error here, 0.1 eV is 6.7% of this crystal's gap in HSE06. The tests and other runs of ours that the methods' notes cite mostly used earlier builds of the programs."], "on r²SCAN+rVV10": ["Aligned by the mean electrostatic potential, HSE06's valence-band top lies 0.20 eV below r²SCAN+rVV10's, and its conduction-band bottom 0.18 eV above r²SCAN+rVV10's, whose gap is 1.12 eV with the supercell's settings. Unless it is said below, a deep level stays put while those edges move, so its depth changes by that edge's shift.", "With r²SCAN+rVV10, VASP also relaxed the states that are stable or nearly so in a larger supercell, of 114 atoms whose images lie 14.4 Å apart, and corrected them likewise. That changed their energies by −0.04 eV at 0, −0.02 eV at −1 and −0.02 eV at −2. In that cell they and the perfect crystal were last relaxed with four k-points in place of one, which by itself changed their energies by up to 0.01 eV. The results include those changes, while the structures and the relaxation that follows a capture are the first cell's. Any other charge takes the change of the nearest one that was repeated. Counting from the valence-band top, the first cell alone gave (0/−1) at 0.28 eV; (−1/−2) at 0.70 eV.", "No positive state was found to be stable in the gap (though the crossing (+1/0) lies only 0.35 eV inside the valence band).", "At a charge of 0, it has 6 Se at 2.52 Å, where W had 6 Se at 2.53 Å. At a charge of −1, with one unpaired electron and 82% of the atoms' spin on one Ti and six W, it has 6 Se at 2.53 Å, where W had 6 Se at 2.53 Å. At a charge of −2, it has 6 Se at 2.53 Å, where W had 6 Se at 2.53 Å.", "At a charge of −1 the defect can capture an electron from the conduction-band bottom, which frees 0.81 eV. The atoms then move, by 0.5 amu^½ Å in mass-weighted distance, and give 0.02 eV to phonons, so the emission peaks at 0.79 eV. They relax too little within the cell for the phonons' energy to be told from noise, but by a classical estimate the band is 0.07 eV wide at half its height at 300 K. As it came, that energy is 28 meV, for a Huang–Rhys factor of 0.7, which is only for information. The two states' parabolas cross 8.2 eV up, which is the classical barrier to capture without light. Any error in HSE06's gap passes into these energies. This isn't the light of a transition within Ti's own d or f shells, which wasn't calculated. With so little relaxation the barrier can't be told from noise either. In our tests of an earlier version of this method in GaN, emission peaks were 0.15 to 0.9 eV too low, or 4 to 26% of its gap.", "Each layer's mean position in its plane was held, since in a supercell one defect can make whole layers slide, as it couldn't in a large crystal. Where Ti has a partly filled d or f shell, its levels are less sure, since r²SCAN misplaces such a shell. The spin isn't settled, since in the first supercell, with two unpaired electrons the charge of 0 lies only about 0.04 eV higher than with none. No sure result came of the search for a distortion that traps a hole at a charge of 0, so a lower state at a charge of +1 may have been missed.", "With the Fermi level at the valence-band top, the formation energy is 2.44 eV at a charge of +2. By these runs that charge is never stable, and in a larger cell the defect may not keep it.", "With the Fermi level less than 0.45 eV below the conduction-band bottom its energy is below zero, so it would form until it had pushed the Fermi level back.", "At a charge of +1, where it isn't stable, the last carriers may be the band's own, which only so small a cell holds near the defect.", "The chemical potentials rest on energies at 0 K in r²SCAN+rVV10, by our DFT code, of the elements, the host and any competing phases, each relaxed within its symmetry and searched for lower magnetic states in small cells. Those phases were picked from lists of known and predicted crystals by earlier calculations and learned potentials' estimates, so one may have been missed. Unmeasured cells that seem to be only the host with a little of the guest weren't counted.", "The formation energy depends only on the difference between the two chemical potentials, and other pairs may give the same."], "on HSE06": ["Our DFT code then relaxed the perfect cell and six of the defect's structures in HSE06, on the same lattice but without dispersion forces. The perfect cell's atoms moved by up to 0.01 Å, which gained 0.03 eV, and the defect's structures were given the same moves beforehand. The valence-band top and the gap of 1.51 eV are HSE06's by our DFT code for the crystal's own cell, whose atoms were relaxed likewise, but on a k-mesh and with its symmetry kept. That widened the gap by 0.01 eV.", "At each structure's end our DFT code searched for a lower electronic state, with the net spin free. The atoms were held in that search, so it can miss a state that is lower only once they have moved. At a charge of +2 it found a state 0.03 eV lower, with a net moment of 0.0 μB, which isn't counted, since a carrier is in a band or a wide orbital there, which gains too much by exchange with itself in so small a cell.", "With r²SCAN+rVV10, VASP also relaxed the states that are stable or nearly so in a larger supercell, of 114 atoms whose images lie 14.4 Å apart, and corrected them likewise. That changed their energies by −0.04 eV at 0, −0.02 eV at −1 and −0.02 eV at −2. In that cell they and the perfect crystal were last relaxed with four k-points in place of one, which by itself changed their energies by up to 0.01 eV. HSE06 wasn't run in that cell, and its energies at those charges are given the same changes. Any other charge takes the change of the nearest one that was repeated.", "As the Fermi level rises through the gap, the defect's charge goes from 0 to −1, then −2. (0/−1) lies 0.21 eV above the valence-band top and 1.31 eV below the conduction-band bottom. (−1/−2) lies 0.62 eV above the valence-band top and 0.89 eV below the conduction-band bottom. No positive state was found to be stable in the gap (though the crossing (+1/0) lies only 0.20 eV inside the valence band).", "Counting from the valence-band top, the study from r²SCAN+rVV10's energies, in HSE06's gap of 1.50 eV on r²SCAN's structure, has (0/−1) at 0.31 eV; (−1/−2) at 0.70 eV.", "At a charge of 0, it has 6 Se at 2.52 Å, where W had 6 Se at 2.52 Å. At a charge of −1, with one unpaired electron and 72% of the atoms' spin on one Ti and six W, it has 6 Se at 2.52 Å, where W had 6 Se at 2.52 Å. At a charge of −2, it has 6 Se at 2.52 Å, where W had 6 Se at 2.52 Å.", "The defect's own relaxation in HSE06 gained 0.01 eV at +2, 0.01 eV at +1, 0.00 eV at 0, 0.00 eV at −1 and 0.00 eV at −2.", "At a charge of −1 the defect can capture an electron from the conduction-band bottom, which frees 0.89 eV. The atoms then move, by 0.5 amu^½ Å in mass-weighted distance, and give 0.02 eV to phonons, so the emission peaks at 0.88 eV. They relax too little within the cell for the phonons' energy to be told from noise, but by a classical estimate the band is 0.07 eV wide at half its height at 300 K. As it came, that energy is 26 meV, for a Huang–Rhys factor of 0.7, which is only for information. The two states' parabolas cross 11.3 eV up, which is the classical barrier to capture without light. Any error in HSE06's gap passes into these energies. This isn't the light of a transition within Ti's own d or f shells, which wasn't calculated. With so little relaxation the barrier can't be told from noise either. This hybrid's light, as it's calculated here, wasn't checked against measurement.", "Each layer's mean position in its plane was held, since in a supercell one defect can make whole layers slide, as it couldn't in a large crystal. Where Ti has a partly filled d or f shell, its levels are less sure, since its starting structures and spins come from semilocal functionals, and a hybrid too can misplace such a shell. No sure result came of the search for a distortion that traps a hole at a charge of 0, so a lower state at a charge of +1 may have been missed."], "on DD-RSH-CAM": ["Our DFT code then relaxed the perfect cell and six of the defect's structures in DD-RSH-CAM, on the same lattice but without dispersion forces. The perfect cell's atoms moved by up to 0.01 Å, which gained 0.02 eV, and the defect's structures were given the same moves beforehand. The valence-band top and the gap of 1.51 eV are DD-RSH-CAM's by our DFT code for the crystal's own cell, whose atoms were relaxed likewise, but on a k-mesh and with its symmetry kept. That widened the gap by 0.01 eV. DD-RSH-CAM's share of exact exchange falls from 100% at short range to 8% at long range, which is the inverse of the crystal's electronic permittivity, and is half way between at 0.4 Å. Where a band edge is made of d levels whose shell isn't full, DD-RSH-CAM's gap can be far too wide: by 1 to 3 eV in the monoxides from MnO to NiO (Liu et al., 2020, J. Phys.: Condens. Matter 32, 015502). In our tests it is 0.7 eV too wide in TiO₂, whose shell is empty, and in LiCoO₂, whose cobalt has no moment, it is 6.5 eV where HSE06 gives 4.2.", "At each structure's end our DFT code searched for a lower electronic state, with the net spin free. The atoms were held in that search, so it can miss a state that is lower only once they have moved. For the states that count it found none more than 0.03 eV lower.", "With r²SCAN+rVV10, VASP also relaxed the states that are stable or nearly so in a larger supercell, of 114 atoms whose images lie 14.4 Å apart, and corrected them likewise. That changed their energies by −0.04 eV at 0, −0.02 eV at −1 and −0.02 eV at −2. In that cell they and the perfect crystal were last relaxed with four k-points in place of one, which by itself changed their energies by up to 0.01 eV. DD-RSH-CAM wasn't run in that cell, and its energies at those charges are given the same changes. Any other charge takes the change of the nearest one that was repeated.", "As the Fermi level rises through the gap, the defect's charge goes from 0 to −1, then −2. (0/−1) lies 0.26 eV above the valence-band top and 1.25 eV below the conduction-band bottom. (−1/−2) lies 0.65 eV above the valence-band top and 0.86 eV below the conduction-band bottom. No positive state was found to be stable in the gap (though the crossing (+1/0) lies only 0.17 eV inside the valence band).", "Counting from the valence-band top, the study from r²SCAN+rVV10's energies, in HSE06's gap of 1.5 eV, has (0/−1) at 0.31 eV; (−1/−2) at 0.70 eV. That puts (0/−1) 1.19 eV and (−1/−2) 0.81 eV below HSE06's conduction-band bottom.", "At a charge of 0, it has 6 Se at 2.52 Å, where W had 6 Se at 2.52 Å. At a charge of −1, with one unpaired electron and 71% of the atoms' spin on one Ti and six W, it has 6 Se at 2.52 Å, where W had 6 Se at 2.52 Å. At a charge of −2, it has 6 Se at 2.52 Å, where W had 6 Se at 2.52 Å.", "The defect's own relaxation in DD-RSH-CAM gained 0.01 eV at +2, 0.01 eV at +1, 0.01 eV at 0, 0.00 eV at −1 and 0.00 eV at −2.", "At a charge of −1 the defect can capture an electron from the conduction-band bottom, which frees 0.86 eV. The atoms then move, by 0.6 amu^½ Å in mass-weighted distance, and give 0.02 eV to phonons, so the emission peaks at 0.84 eV. They relax too little within the cell for the phonons' energy to be told from noise, but by a classical estimate the band is 0.07 eV wide at half its height at 300 K. As it came, that energy is 24 meV, for a Huang–Rhys factor of 0.7, which is only for information. The two states' parabolas cross 10.9 eV up, which is the classical barrier to capture without light. Any error in DD-RSH-CAM's gap passes into these energies. This isn't the light of a transition within Ti's own d or f shells, which wasn't calculated. With so little relaxation the barrier can't be told from noise either. This hybrid's light, as it's calculated here, wasn't checked against measurement.", "Each layer's mean position in its plane was held, since in a supercell one defect can make whole layers slide, as it couldn't in a large crystal. Where Ti has a partly filled d or f shell, its levels are less sure, since its starting structures and spins come from semilocal functionals, and a hybrid too can misplace such a shell. No sure result came of the search for a distortion that traps a hole at a charge of 0, so a lower state at a charge of +1 may have been missed."]}, "run_times": ["HSE06 single point, with a search for lower states, in our DFT code (54 atoms): 301 s on 8 vCPUs (AMD EPYC).", "HSE06 relaxation, with a search for lower states, in our DFT code, 7 runs (54 atoms): 198 to 2,422 s each on 8 vCPUs (AMD EPYC, Intel Xeon).", "HSE06 band edges of the host in our DFT code (6 atoms): 7 s on 16 vCPUs (AMD EPYC).", "HSE06 relaxation of the host's own cell in our DFT code (6 atoms): 26 s on 8 vCPUs (Intel Xeon).", "HSE06 band edges of the host in our DFT code (6 atoms): 41 s on 8 vCPUs (Intel Xeon).", "DD-RSH-CAM single point, with a search for lower states, in our DFT code (54 atoms): 548 s on 8 vCPUs (AMD EPYC).", "DD-RSH-CAM relaxation, with a search for lower states, in our DFT code, 7 runs (54 atoms): 205 to 2,456 s each on 8 vCPUs (AMD EPYC, Intel Xeon).", "DD-RSH-CAM band edges of the host in our DFT code (6 atoms): 7 s on 16 vCPUs (AMD EPYC).", "DD-RSH-CAM relaxation of the host's own cell in our DFT code (6 atoms): 17 s on 8 vCPUs (Intel Xeon).", "DD-RSH-CAM band edges of the host in our DFT code (6 atoms): 17 s on 8 vCPUs (AMD EPYC).", "HSE06 single point, with a search for lower states, in our DFT code (54 atoms): 11 s on one H100.", "DD-RSH-CAM single point, with a search for lower states, in our DFT code (54 atoms): 13 s on one H100.", "HSE06 single point of a reference in our DFT code, 2 runs (1 to 2 atoms): 14 to 21 s each on 8 vCPUs (AMD EPYC).", "r²SCAN+rVV10 single point, with a search for lower states, in our DFT code, 4 runs (54 atoms): 117 to 473 s each on 8 vCPUs (AMD EPYC, Intel Xeon).", "r²SCAN+rVV10 single point of a reference in our DFT code, 2 runs (1 to 2 atoms): 3 to 7 s each on 8 vCPUs (AMD EPYC).", "G₀W₀ of the host in our DFT code (6 atoms): 12 s on 16 vCPUs (AMD EPYC).", "G₀W₀ of a doped supercell in our DFT code, 2 runs (54 atoms): 74 to 137 s each on 16 vCPUs (AMD EPYC)."]}